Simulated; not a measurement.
{"formula": "MgBe2N2", "space_group": "P-3m1", "property": "refractive index and optical absorption", "method": {"name": "r²SCAN by independent particles, moved to HSE06's gap, without excitons, local fields, phonons or spin–orbit coupling", "program": "dft", "known_error": "In our tests on 54 crystals with direct gaps over 1.2 eV, it missed the refractive index measured below the gap by 3% on average, while Abbe numbers were about a quarter too high, and absorption near the edge was often only half the measured."}, "notes": ["The remaining notes are on the crystal's structure and ground state.", "The gap in r²SCAN is typically 20 to 30% too narrow, by our tests."], "values": {"refractive_index_at_long_wavelengths": 2.03, "electronic_permittivity": 4.14, "refractive_index_at_589_nm": 2.06, "refractive_index_at_589_nm_by_polarisation": {"across c": 2.04, "along c": 2.11}, "birefringence_at_long_wavelengths": 0.068, "birefringence_at_589_nm": 0.074, "abbe_number": 52, "onset_of_direct_absorption_at_1_per_μm_eV": 6.59, "onset_above_band_gap_eV": 1.19, "onset_of_direct_absorption_at_10_per_μm_eV": 7.24, "direct_absorption_at_589_nm_per_μm": 0, "efficiency_of_an_ideal_solar_cell_0.5_μm_thick_by_direct_absorption_percent": 0.0}, "structure": {"cell": {"a": 2.939, "c": 5.06}, "sites": [["Mg", "1a", 0, 0, 0], ["Be", "2d", "1/3", "2/3", 0.3721], ["N", "2d", "1/3", "2/3", 0.7226]], "relaxed_in": "r²SCAN", "starting_structure": "a measured one from the Crystallography Open Database"}, "ground_state": {"method": "r²SCAN", "program": "dft", "energy_above_hull_meV_per_atom": 0, "magnetic_order": "none"}, "notes_on_the_results": {"notes": ["Every transition is moved up by 0.72 eV, which makes the least direct gap 6.56 eV, as in HSE06. The band gap in HSE06 is 5.40 eV, and without phonons nothing is absorbed between the two.", "The transition across r²SCAN's least direct gap, at Γ, is allowed: its Kane energy 2|p|²/m is 6.38 eV, as a mean over polarisations (9.6 across c and 0.00 along c). That is summed over the 2 transitions within about 0.03 eV of the lowest.", "Some polarisation reaches 1 per μm at 6.57 eV, and at 6.92 eV all of them do, a spread of 0.35 eV. By axis, it is first reached at 6.57 eV across c and 6.92 eV along c.", "Up to 14 eV, the mean ε₂, smoothed, has peaks of 6.0 at 8.7 eV and 10 at 9.7 eV.", "The onsets share the error of HSE06's gap. In our tests on crystals other than halides to which it gave 4 to 6 eV, HSE06 missed 14 measured band gaps by 0.4 eV on average, nearly always too narrow, and 28 edges of absorption by as much, either way."]}, "run_times": {"this_property": ["HSE06 single point with band energies (5 atoms, 196 k-points, bands at 2 k-points): 5 s on 16 vCPUs (Intel Xeon).", "r²SCAN single point with independent-particle optics, 2 runs (5 atoms, 450 k-points): 4 s (1 k-point for the optics, 9 empty bands) and 12 s (12 empty bands) on 4 vCPUs (AMD EPYC).", "Together these used 2.4 vCPU-minutes."]}}